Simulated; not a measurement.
{"material": "amorphous Ti₀.₆Zn₀.₄O₁.₃₇N₀.₁₅ on GaN", "family": "amorphous insulators on GaN and silicon carbide", "design": {"channel": "GaN", "host": "Ti", "guest": "Zn", "share": 0.4, "nitrogen": 0.1}, "what": "one cell of amorphous Ti₀.₆Zn₀.₄O₁.₃₇N₀.₁₅", "formula": "Ti27Zn18N6O63", "method": "Quenched from the melt with the learned potential PET-MAD, which also gave the vibrations, and relaxed with its cell in r²SCAN (our DFT code). The gap with vibrations is from one snapshot, so its difference from the gap at rest is noisy. A gap is at Γ. It passes over one filled level for every 20 anions, and up to as many empty ones that are spread over fewer than ten atoms. The optical permittivity is from r²SCAN in VASP.", "check_against_measurements": {"summary": "Barriers for holes were compared with 18 photoemission values from three groups, mostly of simple oxides on GaN. A change of insulator within one group's values was 0.63 eV off, against 1.03 eV for predicting no change, but among the metal oxides alone it was hardly better than predicting no change. Barriers for electrons failed the same check (1.6 eV off, no better than no change), and oxynitrides, the interface's own dipole and the other properties are unchecked.", "properties": {"barrier for holes": {"bar": "missed, with an error in a change of 0.63 eV, where 0.5 was allowed and predicting no change gives 1.03", "least_change_taken_as_resolved": "0.65 eV"}}, "failed": {"barrier for electrons": "an error in a change of 1.63 eV, against a bar of 0.50 and 1.60 for predicting no change"}}, "known_limit": "Against 12 measured cases on GaN and SiC, ten of this method's conduction edges were within about 0.8 eV, as often high as low. MgO's was about 3 eV too low, and that of an oxide of Al and Ti 1.5 eV too high. So a change in the barrier for electrons between insulators was no better than predicting none.", "caveats": ["By our own rule, a cell is partly crystallised if its cations' strongest Bragg peak is over half a perfect crystal's. Glassy ones have 0.15 to 0.4 of it, and some lie between.", "The hybrid's gaps of these glasses can miss those of real films by about 2 eV either way. Silica's is 9.9 eV against a measured 8.9 (Afanas'ev and Stesmans, 2000), and MgO's barriers on GaN are 2.3 eV for holes and 0.1 for electrons, against a measured 1.2 and 2.8 (Supardan and colleagues, 2019)."], "quench_ps": 15.3, "partly_crystallised": false, "density_g_cm3": 4.094, "optical_permittivity_zz": 4.781, "gap_ev": {"r2scan": 2.714, "hse06": 3.809, "dielectric_dependent_pbe0": 4.051, "dielectric_dependent_pbe0_with_vibrations": 4.011}, "cations": {"Ti": {"anions_around": 5.074, "median_bond_angstrom": 1.911}, "Zn": {"anions_around": 4.222, "median_bond_angstrom": 1.983}}, "largest_force_left_ev_angstrom": 0.021, "structure_from_learned_potential": {"lattice_angstrom": [[11.305, 0.0, 0.0], [0.0, 11.305, 0.0], [0.0, 0.0, 11.305]], "sites_fractional": [["O", 0.3685, 0.4708, 0.888], ["O", 0.9191, 0.7068, 0.919], ["O", 0.7505, 0.4046, 0.6098], ["O", 0.5107, 0.2344, 0.5492], ["Ti", 0.2162, 0.4994, 0.8281], ["Ti", 0.418, 0.8809, 0.6594], ["Ti", 0.3548, 0.1912, 0.6222], ["Ti", 0.8274, 0.513, 0.2017], ["O", 0.6005, 0.3407, 0.3844], ["O", 0.2179, 0.1331, 0.6719], ["N", 0.4475, 0.7279, 0.5665], ["Ti", 0.643, 0.1832, 0.9871], ["Zn", 0.766, 0.8155, 0.145], ["N", 0.0982, 0.7361, 0.2041], ["O", 0.0206, 0.9689, 0.6728], ["Zn", 0.2164, 0.8508, 0.8359], ["Ti", 0.0295, 0.2991, 0.1942], ["O", 0.0989, 0.1362, 0.8735], ["O", 0.3819, 0.8297, 0.327], ["Ti", 0.0573, 0.1176, 0.6994], ["O", 0.8141, 0.2513, 0.4111], ["Ti", 0.9444, 0.2167, 0.9212], ["O", 0.6436, 0.8737, 0.2534], ["Ti", 0.1622, 0.0509, 0.0181], ["O", 0.598, 0.9061, 0.6126], ["O", 0.7393, 0.6456, 0.1425], ["Ti", 0.4129, 0.2416, 0.1372], ["Zn", 0.5638, 0.0558, 0.2513], ["O", 0.8718, 0.341, 0.2094], ["O", 0.9371, 0.5406, 0.0879], ["O", 0.8171, 0.9162, 0.8116], ["N", 0.6276, 0.1919, 0.1654], ["O", 0.7601, 0.5354, 0.896], ["Ti", 0.5843, 0.4311, 0.5482], ["O", 0.018, 0.1766, 0.5473], ["O", 0.6802, 0.4343, 0.1869], ["O", 0.9112, 0.1865, 0.7569], ["O", 0.4324, 0.7734, 0.0554], ["O", 0.1265, 0.9853, 0.1511], ["Ti", 0.0447, 0.5587, 0.6114], ["Zn", 0.8668, 0.0722, 0.1154], ["Zn", 0.8385, 0.0002, 0.6684], ["O", 0.866, 0.048, 0.2813], ["Zn", 0.2212, 0.7634, 0.3221], ["O", 0.4205, 0.0405, 0.601], ["O", 0.8559, 0.5405, 0.3577], ["O", 0.6374, 0.0408, 0.4086], ["O", 0.1225, 0.4252, 0.2003], ["Zn", 0.3092, 0.6827, 0.6649], ["O", 0.6844, 0.6956, 0.7144], ["Zn", 0.1127, 0.8638, 0.5627], ["Ti", 0.7683, 0.9218, 0.379], ["Zn", 0.1257, 0.2945, 0.4754], ["O", 0.4769, 0.8674, 0.813], ["O", 0.4229, 0.1664, 0.2932], ["O", 0.3011, 0.9746, 0.9476], ["O", 0.4649, 0.9676, 0.1402], ["Zn", 0.8937, 0.6964, 0.4197], ["Ti", 0.4955, 0.361, 0.8404], ["O", 0.8949, 0.9031, 0.078], ["Zn", 0.7595, 0.2647, 0.718], ["Ti", 0.4347, 0.6223, 0.4269], ["O", 0.5648, 0.0491, 0.9448], ["Ti", 0.9276, 0.8612, 0.9218], ["O", 0.1068, 0.8883, 0.394], ["O", 0.2792, 0.6097, 0.3819], ["O", 0.0825, 0.91, 0.9234], ["Zn", 0.2685, 0.4931, 0.2539], ["O", 0.2926, 0.2705, 0.4867], ["N", 0.8053, 0.1518, 0.9824], ["O", 0.663, 0.7914, 0.9723], ["Ti", 0.9222, 0.1356, 0.4144], ["Ti", 0.4303, 0.3014, 0.3845], ["O", 0.9416, 0.5412, 0.7341], ["O", 0.7042, 0.1161, 0.6517], ["Ti", 0.0352, 0.8721, 0.245], ["O", 0.0524, 0.2173, 0.3296], ["N", 0.3991, 0.3797, 0.232], ["O", 0.6179, 0.581, 0.5019], ["O", 0.4322, 0.4615, 0.4732], ["Ti", 0.9367, 0.5362, 0.9159], ["Ti", 0.6784, 0.636, 0.9923], ["Zn", 0.1056, 0.601, 0.1058], ["Ti", 0.4528, 0.932, 0.98], ["Ti", 0.5869, 0.0754, 0.5572], ["Ti", 0.4861, 0.8108, 0.2172], ["O", 0.2781, 0.1879, 0.0514], ["O", 0.9317, 0.3722, 0.9221], ["O", 0.5073, 0.6437, 0.2772], ["Zn", 0.862, 0.4074, 0.4749], ["Ti", 0.7074, 0.2918, 0.2669], ["O", 0.6467, 0.2889, 0.847], ["O", 0.0288, 0.4326, 0.5121], ["Ti", 0.3794, 0.6288, 0.9864], ["O", 0.2877, 0.5836, 0.1019], ["N", 0.2541, 0.8502, 0.6669], ["O", 0.5351, 0.5631, 0.0154], ["O", 0.8569, 0.9997, 0.4956], ["O", 0.8774, 0.8187, 0.2978], ["Ti", 0.6249, 0.7396, 0.5765], ["Zn", 0.2524, 0.2366, 0.8826], ["O", 0.1707, 0.3569, 0.7967], ["O", 0.4939, 0.2946, 0.0035], ["O", 0.1975, 0.5594, 0.6697], ["Zn", 0.5213, 0.4972, 0.1827], ["O", 0.1034, 0.5506, 0.9322], ["O", 0.0304, 0.1845, 0.0757], ["Zn", 0.6567, 0.8569, 0.8108], ["Zn", 0.7618, 0.5417, 0.7221], ["O", 0.5361, 0.4442, 0.7026], ["O", 0.3971, 0.2495, 0.776], ["O", 0.0142, 0.6978, 0.5404], ["O", 0.293, 0.6835, 0.8579], ["O", 0.745, 0.7864, 0.4725]]}, "structure_after_r2scan": {"lattice_angstrom": [[11.434, -0.034, -0.148], [-0.034, 11.404, -0.15], [-0.148, -0.15, 11.083]], "sites_fractional": [["O", 0.3632, 0.4699, 0.8833], ["O", 0.929, 0.7047, 0.9152], ["O", 0.7497, 0.4064, 0.611], ["O", 0.5033, 0.224, 0.5437], ["Ti", 0.2121, 0.4926, 0.8246], ["Ti", 0.4154, 0.8772, 0.6604], ["Ti", 0.3536, 0.185, 0.6209], ["Ti", 0.8238, 0.5127, 0.2022], ["O", 0.5992, 0.3395, 0.3905], ["O", 0.2205, 0.125, 0.6754], ["N", 0.4498, 0.7257, 0.5687], ["Ti", 0.6405, 0.1851, 0.9837], ["Zn", 0.7683, 0.8146, 0.1393], ["N", 0.1049, 0.7411, 0.1947], ["O", 0.022, 0.9676, 0.6715], ["Zn", 0.2156, 0.8457, 0.8394], ["Ti", 0.0236, 0.3048, 0.1949], ["O", 0.0963, 0.137, 0.8753], ["O", 0.3884, 0.8319, 0.3294], ["Ti", 0.0611, 0.1144, 0.6987], ["O", 0.8127, 0.2538, 0.4117], ["Ti", 0.9406, 0.2162, 0.9196], ["O", 0.6501, 0.8667, 0.2542], ["Ti", 0.1641, 0.0516, 0.0196], ["O", 0.5971, 0.9046, 0.6195], ["O", 0.7384, 0.6435, 0.141], ["Ti", 0.4165, 0.2435, 0.1359], ["Zn", 0.5624, 0.062, 0.2556], ["O", 0.8669, 0.3446, 0.2086], ["O", 0.935, 0.5401, 0.09], ["O", 0.8195, 0.9161, 0.8126], ["N", 0.6191, 0.1957, 0.1653], ["O", 0.7629, 0.5369, 0.8963], ["Ti", 0.5868, 0.4378, 0.5476], ["O", 0.0218, 0.1784, 0.5481], ["O", 0.6761, 0.435, 0.1886], ["O", 0.9077, 0.1789, 0.7527], ["O", 0.4389, 0.7716, 0.0539], ["O", 0.1269, 0.9919, 0.1543], ["Ti", 0.0439, 0.5614, 0.6085], ["Zn", 0.8663, 0.071, 0.1114], ["Zn", 0.8396, 0.0111, 0.676], ["O", 0.86, 0.0487, 0.2802], ["Zn", 0.2282, 0.7689, 0.3191], ["O", 0.4191, 0.0342, 0.6027], ["O", 0.8525, 0.5434, 0.3617], ["O", 0.6357, 0.0346, 0.4108], ["O", 0.1207, 0.4285, 0.2003], ["Zn", 0.3124, 0.6771, 0.6655], ["O", 0.686, 0.6975, 0.7183], ["Zn", 0.1144, 0.8605, 0.5639], ["Ti", 0.7707, 0.9219, 0.3783], ["Zn", 0.1249, 0.2969, 0.4792], ["O", 0.4777, 0.8624, 0.8169], ["O", 0.4207, 0.1676, 0.2907], ["O", 0.301, 0.9706, 0.9518], ["O", 0.4722, 0.9647, 0.1444], ["Zn", 0.8904, 0.7009, 0.4212], ["Ti", 0.4966, 0.365, 0.8407], ["O", 0.8997, 0.9026, 0.0787], ["Zn", 0.7581, 0.2676, 0.7186], ["Ti", 0.4351, 0.6215, 0.4262], ["O", 0.5606, 0.0504, 0.9448], ["Ti", 0.9321, 0.8584, 0.9199], ["O", 0.1123, 0.8898, 0.3939], ["O", 0.2812, 0.6132, 0.3798], ["O", 0.0836, 0.912, 0.923], ["Zn", 0.2709, 0.4893, 0.2525], ["O", 0.2894, 0.2688, 0.4877], ["N", 0.8015, 0.1554, 0.9815], ["O", 0.6698, 0.7914, 0.9736], ["Ti", 0.919, 0.1385, 0.4148], ["Ti", 0.4271, 0.2994, 0.39], ["O", 0.9424, 0.5416, 0.7303], ["O", 0.6972, 0.1165, 0.6586], ["Ti", 0.039, 0.872, 0.2418], ["O", 0.0455, 0.2227, 0.3293], ["N", 0.4002, 0.3797, 0.2323], ["O", 0.6196, 0.584, 0.5011], ["O", 0.4329, 0.462, 0.4736], ["Ti", 0.9381, 0.5349, 0.9175], ["Ti", 0.6748, 0.6351, 0.9883], ["Zn", 0.1074, 0.5962, 0.1093], ["Ti", 0.4527, 0.931, 0.9808], ["Ti", 0.5823, 0.0697, 0.5606], ["Ti", 0.4912, 0.8098, 0.2197], ["O", 0.2807, 0.1877, 0.0464], ["O", 0.9282, 0.3701, 0.9148], ["O", 0.5067, 0.6439, 0.2761], ["Zn", 0.8613, 0.4091, 0.4767], ["Ti", 0.703, 0.2956, 0.2687], ["O", 0.6442, 0.2906, 0.846], ["O", 0.0275, 0.4338, 0.5072], ["Ti", 0.3785, 0.6272, 0.9856], ["O", 0.2923, 0.5819, 0.1028], ["N", 0.2557, 0.8439, 0.6688], ["O", 0.5345, 0.5583, 0.0065], ["O", 0.855, 0.0088, 0.4987], ["O", 0.8829, 0.8212, 0.2995], ["Ti", 0.6278, 0.7423, 0.578], ["Zn", 0.2511, 0.235, 0.8769], ["O", 0.1684, 0.3503, 0.7859], ["O", 0.4944, 0.2985, 0.0012], ["O", 0.196, 0.5577, 0.6671], ["Zn", 0.519, 0.4968, 0.1789], ["O", 0.1031, 0.5389, 0.9345], ["O", 0.0264, 0.1869, 0.0771], ["Zn", 0.6579, 0.8625, 0.8133], ["Zn", 0.7666, 0.548, 0.7207], ["O", 0.5381, 0.4478, 0.7041], ["O", 0.397, 0.2521, 0.7738], ["O", 0.0154, 0.7002, 0.5406], ["O", 0.2873, 0.6812, 0.8599], ["O", 0.7482, 0.7914, 0.4777]]}, "run_times": ["r²SCAN and HSE06 on the channel's crystal in our DFT code (4 atoms): 11 s on 16 vCPUs (Intel Xeon).", "melt, quench and vibrations of the glass with PET-MAD, 6 runs (114 atoms): 2,360 to 2,569 s each on 4 vCPUs (AMD EPYC).", "r²SCAN relaxation of the glass in our DFT code, 6 runs (114 atoms): 377 to 679 s each on 16 vCPUs (Intel Xeon).", "levels of the glass in our DFT code, once with HSE06 and twice with dielectric-dependent PBE0, 6 runs (114 atoms): 500 to 1,072 s each on 16 vCPUs (Intel Xeon).", "melt and quench of the insulator on the channel with PET-MAD, 10 runs (298 atoms): 1,181 to 2,015 s each on 16 vCPUs (AMD EPYC).", "r²SCAN relaxation of the stack in our DFT code, 10 runs (388 atoms): 506 to 1,009 s each on 16 vCPUs (Intel Xeon)."]}